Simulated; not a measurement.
{"material": "amorphous Al₀.₆Sc₀.₄O₁.₅ on 4H-SiC", "family": "amorphous insulators on GaN and silicon carbide", "design": {"channel": "4H-SiC", "host": "Al", "guest": "Sc", "share": 0.4, "nitrogen": 0}, "what": "one cell of amorphous Al₀.₆Sc₀.₄O₁.₅", "formula": "Al29Sc19O72", "method": "Quenched from the melt with the learned potential PET-MAD, which also gave the vibrations, and relaxed with its cell in r²SCAN (our DFT code). The gap with vibrations is from one snapshot, so its difference from the gap at rest is noisy. A gap is at Γ. It passes over one filled level for every 20 anions, and up to as many empty ones that are spread over fewer than ten atoms. Our DFT code is version 0.2.0, and VASP is version 6.6.1, in our patched build r10. PET-MAD gives forces in two ways, as the gradient of its energy and by a quicker direct prediction, which needn't agree with it. This cell was quenched with the gradient, and the glasses in the method's own check against measurements with the direct forces. The optical permittivity is from r²SCAN in VASP.", "check_against_measurements": {"summary": "Barriers for holes were compared with 18 photoemission values from three groups, mostly of simple oxides on GaN. A change of insulator within one group's values was 0.63 eV off, against 1.03 eV for predicting no change, but among the metal oxides alone it was hardly better than predicting no change. Barriers for electrons failed the same check (1.6 eV off, no better than no change), and oxynitrides, the interface's own dipole and the other properties are unchecked.", "properties": {"barrier for holes": {"bar": "missed, with an error in a change of 0.63 eV, where 0.5 was allowed and predicting no change gives 1.03", "least_change_taken_as_resolved": "0.65 eV"}}, "failed": {"barrier for electrons": "an error in a change of 1.63 eV, against a bar of 0.50 and 1.60 for predicting no change"}}, "known_limit": "Against 12 measured cases on GaN and SiC, ten of this method's conduction edges were within about 0.8 eV, as often high as low. MgO's was about 3 eV too low, and that of an oxide of Al and Ti 1.5 eV too high. So a change in the barrier for electrons between insulators was no better than predicting none.", "caveats": ["By our own rule, a cell is partly crystallised if its cations' strongest Bragg peak is over half a perfect crystal's. Glassy ones have 0.15 to 0.4 of it, and some lie between.", "The hybrid's gaps of these glasses can miss those of real films by about 2 eV either way. Silica's is 9.9 eV against a measured 8.9 (Afanas'ev and Stesmans, 2000), and MgO's barriers on GaN are 2.3 eV for holes and 0.1 for electrons, against a measured 1.2 and 2.8 (Supardan and colleagues, 2019)."], "quench_ps": 13.8, "partly_crystallised": false, "density_g_cm3": 3.368, "optical_permittivity_zz": 3.307, "gap_ev": {"r2scan": 4.645, "hse06": 5.73, "dielectric_dependent_pbe0": 6.983, "dielectric_dependent_pbe0_with_vibrations": 6.706}, "cations": {"Al": {"anions_around": 4.621, "median_bond_angstrom": 1.818}, "Sc": {"anions_around": 5.947, "median_bond_angstrom": 2.117}}, "largest_force_left_ev_angstrom": 0.039, "structure_from_learned_potential": {"lattice_angstrom": [[11.115, 0.0, 0.0], [0.0, 11.115, 0.0], [0.0, 0.0, 11.115]], "sites_fractional": [["Al", 0.0427, 0.0993, 0.6925], ["O", 0.9524, 0.7564, 0.9075], ["Al", 0.8148, 0.6977, 0.8298], ["O", 0.2115, 0.9714, 0.9578], ["O", 0.9536, 0.168, 0.5823], ["O", 0.1831, 0.745, 0.0287], ["O", 0.5417, 0.9302, 0.7945], ["Al", 0.9921, 0.6557, 0.4318], ["O", 0.4658, 0.265, 0.4402], ["Al", 0.3897, 0.7915, 0.312], ["O", 0.4463, 0.346, 0.8941], ["Sc", 0.0439, 0.5483, 0.6556], ["O", 0.5702, 0.1115, 0.2803], ["O", 0.122, 0.2123, 0.3167], ["Sc", 0.8348, 0.1317, 0.9554], ["O", 0.8649, 0.5619, 0.7444], ["O", 0.4188, 0.9449, 0.3547], ["O", 0.2511, 0.067, 0.4737], ["O", 0.8515, 0.7856, 0.6975], ["O", 0.2335, 0.5457, 0.5805], ["O", 0.5561, 0.7637, 0.3621], ["O", 0.2605, 0.4163, 0.3882], ["O", 0.4125, 0.5207, 0.7659], ["O", 0.2077, 0.2785, 0.9387], ["O", 0.5815, 0.4299, 0.5924], ["Al", 0.6332, 0.6523, 0.0296], ["Sc", 0.348, 0.6873, 0.0757], ["O", 0.9898, 0.1884, 0.0534], ["Al", 0.7376, 0.0851, 0.2846], ["Al", 0.7896, 0.7618, 0.5521], ["Sc", 0.8249, 0.0264, 0.571], ["Sc", 0.0392, 0.8101, 0.7259], ["Sc", 0.308, 0.6688, 0.7035], ["O", 0.9203, 0.583, 0.293], ["O", 0.3036, 0.7534, 0.4472], ["O", 0.6493, 0.1103, 0.9002], ["Al", 0.2857, 0.5927, 0.3999], ["Sc", 0.1132, 0.123, 0.9425], ["O", 0.699, 0.888, 0.5425], ["O", 0.1332, 0.4054, 0.1687], ["O", 0.5932, 0.7982, 0.0903], ["Al", 0.9108, 0.8472, 0.036], ["Al", 0.8461, 0.6027, 0.1442], ["O", 0.8249, 0.4285, 0.1683], ["Sc", 0.5176, 0.1968, 0.9798], ["O", 0.6871, 0.6195, 0.1926], ["O", 0.7761, 0.1824, 0.1636], ["O", 0.0087, 0.6054, 0.0926], ["Al", 0.2322, 0.3148, 0.2679], ["O", 0.4949, 0.5806, 0.0107], ["Al", 0.5433, 0.6753, 0.4988], ["O", 0.2178, 0.0348, 0.1917], ["O", 0.2375, 0.8529, 0.6944], ["O", 0.4449, 0.5591, 0.4496], ["Al", 0.9398, 0.3153, 0.5308], ["Al", 0.5219, 0.2639, 0.2725], ["Al", 0.3736, 0.1573, 0.5235], ["Sc", 0.5788, 0.97, 0.4327], ["Al", 0.7361, 0.498, 0.644], ["Al", 0.5309, 0.774, 0.7787], ["O", 0.6962, 0.6289, 0.5435], ["O", 0.7855, 0.5985, 0.9833], ["Al", 0.533, 0.405, 0.7497], ["Al", 0.1467, 0.4076, 0.0023], ["Al", 0.2201, 0.3925, 0.5414], ["O", 0.7214, 0.1141, 0.446], ["O", 0.3405, 0.8502, 0.1618], ["O", 0.0238, 0.9566, 0.6264], ["O", 0.0272, 0.9065, 0.1211], ["O", 0.0672, 0.7195, 0.5688], ["O", 0.8036, 0.9517, 0.9886], ["O", 0.1316, 0.6524, 0.7915], ["O", 0.3657, 0.2408, 0.2244], ["O", 0.7175, 0.9249, 0.2857], ["O", 0.5707, 0.3068, 0.1216], ["O", 0.9227, 0.5396, 0.5152], ["O", 0.7153, 0.1053, 0.6773], ["O", 0.3062, 0.2792, 0.6082], ["Sc", 0.9306, 0.8946, 0.287], ["Al", 0.5641, 0.0868, 0.7446], ["O", 0.2589, 0.523, 0.988], ["Sc", 0.6207, 0.9369, 0.9686], ["Sc", 0.4009, 0.0375, 0.2026], ["Sc", 0.9576, 0.2228, 0.2272], ["O", 0.1283, 0.6128, 0.351], ["O", 0.3471, 0.6406, 0.2503], ["Sc", 0.8413, 0.4497, 0.8928], ["Sc", 0.1907, 0.8803, 0.5168], ["O", 0.7941, 0.3603, 0.5813], ["O", 0.1844, 0.1174, 0.7584], ["O", 0.9639, 0.1015, 0.8325], ["O", 0.4939, 0.0677, 0.5795], ["O", 0.886, 0.7776, 0.4267], ["O", 0.0729, 0.3742, 0.5966], ["O", 0.6738, 0.466, 0.7916], ["O", 0.4126, 0.1076, 0.8332], ["O", 0.9056, 0.0681, 0.3059], ["Al", 0.0643, 0.5435, 0.2251], ["Al", 0.7259, 0.3223, 0.1102], ["O", 0.659, 0.734, 0.8655], ["O", 0.5402, 0.2494, 0.7136], ["Sc", 0.3275, 0.9408, 0.8276], ["O", 0.0293, 0.4702, 0.9134], ["Al", 0.5099, 0.4191, 0.4542], ["O", 0.4897, 0.0337, 0.0508], ["Al", 0.0846, 0.6423, 0.9502], ["Al", 0.1623, 0.0609, 0.338], ["Sc", 0.7991, 0.4598, 0.3579], ["Al", 0.6734, 0.7795, 0.2305], ["O", 0.6242, 0.3822, 0.3474], ["O", 0.9129, 0.3278, 0.3747], ["O", 0.7706, 0.3057, 0.9591], ["O", 0.8403, 0.7727, 0.1584], ["O", 0.3913, 0.7608, 0.8593], ["Al", 0.1887, 0.8966, 0.0996], ["Sc", 0.6487, 0.2374, 0.5655], ["O", 0.0927, 0.921, 0.3704], ["Sc", 0.3129, 0.2436, 0.7883], ["Al", 0.4004, 0.4934, 0.9226], ["O", 0.4851, 0.7275, 0.636]]}, "structure_after_r2scan": {"lattice_angstrom": [[10.942, -0.059, -0.024], [-0.059, 11.369, -0.139], [-0.024, -0.139, 11.055]], "sites_fractional": [["Al", 0.0476, 0.0952, 0.6897], ["O", 0.9518, 0.7556, 0.9099], ["Al", 0.815, 0.6945, 0.8301], ["O", 0.2086, 0.9696, 0.9568], ["O", 0.9607, 0.1665, 0.5809], ["O", 0.183, 0.7468, 0.0256], ["O", 0.5407, 0.9332, 0.7927], ["Al", 0.9898, 0.6567, 0.4291], ["O", 0.4688, 0.2632, 0.4406], ["Al", 0.3898, 0.791, 0.3127], ["O", 0.4466, 0.3474, 0.898], ["Sc", 0.0401, 0.5518, 0.6499], ["O", 0.5708, 0.1111, 0.2791], ["O", 0.1268, 0.2111, 0.3196], ["Sc", 0.8356, 0.1301, 0.951], ["O", 0.8659, 0.5622, 0.7436], ["O", 0.4204, 0.9417, 0.3583], ["O", 0.2513, 0.0675, 0.4754], ["O", 0.8526, 0.7804, 0.6998], ["O", 0.2353, 0.5477, 0.5772], ["O", 0.5581, 0.7641, 0.3646], ["O", 0.2668, 0.4156, 0.386], ["O", 0.4074, 0.5156, 0.7664], ["O", 0.2061, 0.2803, 0.9363], ["O", 0.5827, 0.4278, 0.5917], ["Al", 0.6316, 0.6568, 0.0283], ["Sc", 0.348, 0.6904, 0.074], ["O", 0.9918, 0.1805, 0.0544], ["Al", 0.739, 0.0854, 0.2863], ["Al", 0.7899, 0.7628, 0.5532], ["Sc", 0.8259, 0.0291, 0.576], ["Sc", 0.0402, 0.8105, 0.728], ["Sc", 0.3074, 0.6676, 0.7071], ["O", 0.9186, 0.5841, 0.2907], ["O", 0.3059, 0.7519, 0.4483], ["O", 0.6453, 0.111, 0.9064], ["Al", 0.2881, 0.5931, 0.3994], ["Sc", 0.1172, 0.1221, 0.942], ["O", 0.7031, 0.8904, 0.5468], ["O", 0.1322, 0.402, 0.1677], ["O", 0.5907, 0.8011, 0.0905], ["Al", 0.9086, 0.8486, 0.0363], ["Al", 0.8437, 0.6041, 0.1427], ["O", 0.8207, 0.4345, 0.1651], ["Sc", 0.5078, 0.194, 0.9845], ["O", 0.6833, 0.6253, 0.189], ["O", 0.7782, 0.1867, 0.1706], ["O", 0.0103, 0.6019, 0.0919], ["Al", 0.2339, 0.3135, 0.2658], ["O", 0.4925, 0.584, 0.0079], ["Al", 0.5426, 0.6755, 0.4979], ["O", 0.2173, 0.0333, 0.1938], ["O", 0.2359, 0.8516, 0.6958], ["O", 0.4483, 0.5576, 0.447], ["Al", 0.9408, 0.3086, 0.53], ["Al", 0.5244, 0.261, 0.2714], ["Al", 0.3736, 0.1606, 0.5241], ["Sc", 0.5804, 0.9702, 0.4377], ["Al", 0.7378, 0.4986, 0.642], ["Al", 0.5321, 0.7794, 0.7777], ["O", 0.694, 0.6312, 0.5474], ["O", 0.7838, 0.6004, 0.9806], ["Al", 0.5314, 0.4052, 0.7499], ["Al", 0.1432, 0.4079, 0.9994], ["Al", 0.2214, 0.3962, 0.5392], ["O", 0.7225, 0.1132, 0.4496], ["O", 0.3392, 0.85, 0.1642], ["O", 0.019, 0.9539, 0.627], ["O", 0.0271, 0.905, 0.1243], ["O", 0.0673, 0.7202, 0.5667], ["O", 0.8039, 0.9545, 0.9917], ["O", 0.1297, 0.6522, 0.7898], ["O", 0.3667, 0.2389, 0.2197], ["O", 0.7171, 0.9271, 0.2869], ["O", 0.5737, 0.301, 0.1207], ["O", 0.9146, 0.5446, 0.5111], ["O", 0.7162, 0.1113, 0.6828], ["O", 0.3029, 0.2826, 0.606], ["Sc", 0.9292, 0.8944, 0.2886], ["Al", 0.5628, 0.0903, 0.747], ["O", 0.2541, 0.5247, 0.9879], ["Sc", 0.6182, 0.9389, 0.9709], ["Sc", 0.4017, 0.0335, 0.2066], ["Sc", 0.961, 0.2168, 0.2293], ["O", 0.1287, 0.607, 0.3524], ["O", 0.3477, 0.6434, 0.2489], ["Sc", 0.838, 0.4501, 0.8913], ["Sc", 0.1929, 0.8778, 0.5167], ["O", 0.7981, 0.3586, 0.5859], ["O", 0.1904, 0.1141, 0.7562], ["O", 0.9665, 0.099, 0.8292], ["O", 0.4935, 0.0714, 0.581], ["O", 0.8836, 0.7761, 0.424], ["O", 0.0711, 0.3807, 0.5916], ["O", 0.6745, 0.4659, 0.7915], ["O", 0.4121, 0.1099, 0.8336], ["O", 0.909, 0.0669, 0.3073], ["Al", 0.064, 0.5397, 0.2233], ["Al", 0.7301, 0.3199, 0.1085], ["O", 0.6592, 0.7376, 0.8656], ["O", 0.5354, 0.2515, 0.714], ["Sc", 0.3301, 0.9424, 0.8287], ["O", 0.0273, 0.4693, 0.909], ["Al", 0.5089, 0.4182, 0.4525], ["O", 0.4795, 0.0297, 0.0472], ["Al", 0.0852, 0.6401, 0.95], ["Al", 0.1605, 0.0606, 0.3407], ["Sc", 0.802, 0.4589, 0.3562], ["Al", 0.6732, 0.7811, 0.2314], ["O", 0.6242, 0.3823, 0.3449], ["O", 0.9139, 0.3272, 0.3737], ["O", 0.7809, 0.303, 0.9584], ["O", 0.8397, 0.7732, 0.1579], ["O", 0.3924, 0.7648, 0.8596], ["Al", 0.1884, 0.896, 0.0986], ["Sc", 0.6486, 0.2384, 0.5685], ["O", 0.0938, 0.9207, 0.3715], ["Sc", 0.3148, 0.2454, 0.7859], ["Al", 0.3976, 0.4914, 0.9239], ["O", 0.4834, 0.7264, 0.6368]]}, "run_times": ["r²SCAN and HSE06 on the channel's crystal in our DFT code (8 atoms): 8 s on 16 vCPUs (Intel Xeon).", "melt and quench of the insulator on the channel with PET-MAD, 10 runs (285 atoms): 1,368 to 2,111 s each on 16 vCPUs (AMD EPYC).", "r²SCAN relaxation of the stack in our DFT code, 10 runs (381 atoms): 144 to 505 s each on 16 vCPUs (AMD EPYC, Intel Xeon).", "melt, quench and vibrations of the glass with PET-MAD, on its energy's gradient, 6 runs (120 atoms): 4,727 to 6,470 s each on 4 vCPUs (AMD EPYC).", "r²SCAN relaxation of the glass in our DFT code, 6 runs (120 atoms): 96 to 236 s each on 16 vCPUs (AMD EPYC, Intel Xeon).", "levels of the glass in our DFT code, once with HSE06 and twice with dielectric-dependent PBE0, 6 runs (120 atoms): 203 to 585 s each on 16 vCPUs (AMD EPYC, Intel Xeon)."]}